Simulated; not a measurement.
{"formula": "NbPd2Se3", "space_group": "P2_1/m", "property": "electric field gradients and quadrupole couplings", "method": {"name": "r²SCAN+rVV10", "program": "dft", "known_error": "In our tests on 74 crystals, 83 quadrupole couplings of various elements lay typically 10% from the measured ones, and within 25% four times in five, though small ones can be far off."}, "notes": ["The gradients are for atoms at rest. Vzz is the tensor's principal value of largest size. A coupling is the size of eQVzz/h, for the isotope's tabulated quadrupole moment Q (Stone, IAEA, INDC(NDS)-0833, 2021). A site's number counts its element's sites in the structure's order."], "caution": "Some of these results are doubtful; see the notes after them.", "structure": {"cell": {"a": 7.135, "b": 3.602, "c": 9.903, "beta": 99.15}, "sites": [["Pd", "2e", 0.0814, 0.25, 0.4241], ["Pd", "2e", 0.6131, 0.25, 0.0866], ["Nb", "2e", 0.2118, 0.25, 0.7057], ["Se", "2e", 0.5582, 0.25, 0.8136], ["Se", "2e", 0.69, 0.25, 0.4705], ["Se", "2e", 0.9689, 0.25, 0.167]], "relaxed_in": "r²SCAN+rVV10", "starting_structure": "a calculated one from the Alexandria database"}, "values": {"sites": {"Pd1": {"Vzz_1e21_V_per_m2": null}, "Pd2": {"Vzz_1e21_V_per_m2": null}, "Nb": {"Vzz_1e21_V_per_m2": -2.73, "asymmetry": 0.9, "Vzz_axis": "towards a neighbouring Se", "isotope": "93Nb", "quadrupole_coupling_size_MHz": 21.1, "highest_NQR_line_MHz": 3.28}, "Se1": {"Vzz_1e21_V_per_m2": -17.3, "asymmetry": 0.73}, "Se2": {"Vzz_1e21_V_per_m2": 11.7, "asymmetry": 0.9}, "Se3": {"Vzz_1e21_V_per_m2": 13.0, "asymmetry": 0.54}}}, "ground_state": {"method": "r²SCAN+rVV10", "program": "dft", "energy_above_hull_meV_per_atom": 94, "magnetic_order": "none"}, "notes_on_the_results": {"notes": ["In 10²¹ V/m², Vzz comes out as +2.36 (asymmetry 0.47) at Pd1 and −6.55 (asymmetry 0.32) at Pd2. That isn't given as a value, since it's what is left of large parts that cancel, on which our codes have disagreed.", "By Löwdin's projections, Nb's d orbitals hold 4.09 electrons, and dxy + dx²−y² − (dxz + dyz)/2 − dz² is −0.17, with z along the axis of Vzz. These counts move charge from anions to cations, so they compare only between sites with like neighbours, and to about 0.03 electron. A positive imbalance makes Vzz more positive, but uneven p orbitals, which aren't counted, often outweigh it.", "At Se1, Se2 and Se3, a coarser mesh of k-points may change the gradient by up to a quarter, or by 0.04 × 10²¹ V/m² where it is small.", "Where the asymmetry is near 1, Vzz's sign and axis say little."]}, "run_times": {"this_property": ["r²SCAN+rVV10 single point with electric field gradients, 2 runs (12 atoms): 14 s (360 k-points) and 43 s (770 k-points) on 16 vCPUs (AMD EPYC).", "r²SCAN+rVV10 single point (12 atoms, 360 k-points): 24 s on 16 vCPUs (AMD EPYC).", "Together these used 22 vCPU-minutes."]}}